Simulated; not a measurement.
{"title": "PH₃(g) → PH₂* + H*, at an atom of a step's edge and a top atom bonded to it (bare C and bare Si) on otherwise H-covered 4H-SiC(0001) with bilayer steps", "sort": "dissociative adsorption", "process": "epitaxy on 4H-SiC from the vapour, or its doping, pretreatment or contamination", "equation": "PH₃(g) → PH₂* + H*", "surface": "H-covered 4H-SiC(0001) with bilayer steps: the face that ends in Si, with a strip of the top bilayer, four zigzag chains wide, that runs along ⟨11-20⟩ and repeats every eight. The slab is two atomic layers thinner between the strips. The site is at the edge that ends in atoms with one dangling bond each. At the other edge, a top atom of Si is bonded to the lower terrace, and one of C bears two H. The terraces are far narrower than an off-axis wafer's, and only one of the polytype's two sorts of bilayer is on top. Each dangling bond bears H, except at the reacting site. The site is an atom of a step's edge and a top atom bonded to it (C and Si), which are bare. What it costs to uncover a site isn't counted. In the equation, * marks a group on the surface.", "molecules": ["phosphine"], "series": [{"series": "dissociative adsorption, as the site changes (reaction: PH₃(g) → PH₂* + H*; crystal: 4H-SiC; face: (0001) with bilayer steps; cover of the other sites: H)", "what_changes": "the site", "here": "at an atom of a step's edge and a top atom bonded to it (bare C and bare Si)"}, {"series": "dissociative adsorption, as the reaction changes (crystal: 4H-SiC; face: (0001) with bilayer steps; cover of the other sites: H; at an atom of a step's edge and a top atom bonded to it (bare C and bare Si))", "what_changes": "the reaction", "here": "PH₃(g) → PH₂* + H*"}, {"series": "dissociative adsorption, as the face changes (reaction: PH₃(g) → PH₂* + H*; crystal: 4H-SiC; cover of the other sites: H; site: an atom of a step's edge and a top atom bonded to it)", "what_changes": "the face", "here": "(0001) with bilayer steps, at an atom of a step's edge and a top atom bonded to it (bare C and bare Si)"}], "method": {"slab": "The slab has 6 atomic layers, and was built at the bulk's r²SCAN+rVV10 lattice constants. Its lowest two layers are held, as is the underside's ending of H. The top's reconstruction and cover were chosen, and weren't tested against others. For this record DFT relaxed all but the 96 held atoms of the slab's 222 (Si₈₀C₈₀H₆₂), in a periodic cell of 12.30 by 21.30 Å at 90° (2.62 nm²) that is 22.5 Å high.", "dft": "Plane-wave PAW DFT in our DFT code, with a cutoff of 510 eV (around which the plane waves fade out), the single k-point (0.25, 0.25), Gaussian smearing of 0.02 eV and a dipole correction. Each gas is one molecule in a box, at the same cutoff. Structures were converged on r²SCAN+rVV10's own forces, to 0.03 eV/Å unless a doubt says otherwise, by our optimiser, in which a learned potential only chooses the next point. Each energy is then a single point with a search for lower electronic states, magnetic ones included. The values in HSE06-D3(BJ), rev-vdW-DF2, RPBE and ωB97M-V are such single points on r²SCAN+rVV10's structures, and not those methods' own minima or saddles. RPBE has no dispersion term, so can put a state that dispersion binds, as it does a large adsorbed molecule, far too high.", "search": "Paths were searched with the potential PET-MAD (PET-MAD-S 1.6, learned from r²SCAN without spin), with D3(BJ) added. From 2 choices of reacting atoms it relaxed 97 poses with the bonds half made, tried to climb from 9 of them to saddles, and drove the bonds from 10 other starts, and found 12 paths, repeats included. The choices were of these sorts: PH₂ goes to the C atom and H to the Si atom; PH₂ goes to the Si atom and H to the C atom. 3 of the lowest paths were then tried in DFT. The record gives one that runs downhill from the gas if there is one, and otherwise the lowest, preferring those without side reactions. Each saddle has a negative curvature in DFT, and was followed down on both sides. A lower path, or another reaction altogether, may exist. Any barrier between the gas and the path's start wasn't searched for in DFT.", "zero_point_terms": "They are harmonic, from the vibrations of 14 atoms at and around the reacting bonds, with all the others held. Each is for r²SCAN+rVV10's own states, and needn't suit a method whose value is between others.", "warnings": "The optimiser's points go through the program's interface for dynamics, which can warn of a trajectory's energy whenever the search jumps to an unrelated structure. A real change of electronic state at a given structure shows against its single point, and is then listed as a doubt."}, "known_errors": ["This sort of step missed our check against measurements. Against 3 measured activation energies of hydrides' and HCl's sticking on Si(001) and Ge(001), with zero-point terms added and the lowest of our mechanisms for each, r²SCAN+rVV10 was off by 0.33 eV on average (98% of their mean size), and too low in each. On the same structures the error was 0.26 eV (77%) in HSE06-D3(BJ), 0.21 eV (62%) in rev-vdW-DF2, 0.19 eV (57%) in RPBE. An apparent activation energy of sticking is only a rough measure of the saddle's energy from the gas.", "In 94 random steps of this kind, a second search with two to four times the tries found a path more than 0.1 eV lower, or one with no barrier, in 6, where barriers averaged 1.0 eV. Six slower ones hadn't ended, and neither search can find a mechanism that wasn't among its routes.", "On our structures, mostly of non-metals, VASP's single points repeated 133 of r²SCAN+rVV10's barriers to 0.008 eV on average (1% of their mean size), and 159 reaction energies to 0.012 eV (1%). A finer k-mesh moved such values by under 0.01 eV on average (under 1%), and by 0.17 eV at most.", "Energies are electronic ones, extrapolated to no smearing, with no zero-point, thermal or entropy terms and no spin–orbit coupling. They hold for this slab and coverage, and the slab's size wasn't varied for this case."], "reacting_bonds": {"site_and_mechanism": "PH₂ goes to the Si atom and H to the C atom", "bonds_to_form": ["P223–Si15", "H224–C30"], "bonds_to_break": ["P223–H224"]}, "outcome": "One saddle was found on the path.", "values": [{"quantity": "barrier", "definition": "The energy of the saddle less that of the path's start.", "eV": {"r²SCAN+rVV10": 0.69, "HSE06-D3(BJ)": 0.7, "rev-vdW-DF2": 0.63, "RPBE": 0.65, "ωB97M-V": 0.87}, "agreement": "The slab's 4 methods with dispersion span 0.24 eV, or 35% of r²SCAN+rVV10's value.", "zero_point_term_to_add_eV": {"r²SCAN+rVV10": -0.09}}, {"quantity": "saddle's energy from the gas", "definition": "The energy of the saddle less that of the reactants apart. It's negative where the saddle lies below the gas's level.", "eV": {"r²SCAN+rVV10": -0.41, "HSE06-D3(BJ)": -0.54, "rev-vdW-DF2": -0.33, "RPBE": 0.17, "ωB97M-V": -0.19}, "agreement": "The slab's 4 methods with dispersion agree on the sign, and span 0.35 eV, or 85% of r²SCAN+rVV10's value. RPBE, without dispersion, has the opposite sign to r²SCAN+rVV10.", "zero_point_term_to_add_eV": {"r²SCAN+rVV10": 0.0}}, {"quantity": "reverse barrier", "definition": "The energy of the saddle less that of the path's end.", "eV": {"r²SCAN+rVV10": 2.77, "HSE06-D3(BJ)": 2.81, "rev-vdW-DF2": 2.67, "RPBE": 2.66, "ωB97M-V": 3.04}, "agreement": "The slab's 4 methods with dispersion span 0.37 eV, or 13% of r²SCAN+rVV10's value.", "zero_point_term_to_add_eV": {"r²SCAN+rVV10": -0.15}}, {"quantity": "adsorption energy", "definition": "The energy of the path's start less that of the reactants apart. It's negative where the gas binds. In that state Si15–P223 formed already, though none of the step's bonds has parted. Only places near the reacting sites were searched.", "eV": {"r²SCAN+rVV10": -1.09, "HSE06-D3(BJ)": -1.23, "rev-vdW-DF2": -0.96, "RPBE": -0.48, "ωB97M-V": -1.06}, "agreement": "The slab's 4 methods with dispersion agree on the sign, and span 0.27 eV, or 25% of r²SCAN+rVV10's value. RPBE, without dispersion, has the same sign as r²SCAN+rVV10.", "zero_point_term_to_add_eV": {"r²SCAN+rVV10": 0.09}}, {"quantity": "reaction energy", "definition": "The energy of the path's end less that of the reactants apart. It's negative where the step releases energy. The product is the minimum in which this path ends, and may not be the lowest.", "eV": {"r²SCAN+rVV10": -3.18, "HSE06-D3(BJ)": -3.35, "rev-vdW-DF2": -3.0, "RPBE": -2.49, "ωB97M-V": -3.23}, "agreement": "The slab's 4 methods with dispersion agree on the sign, and span 0.35 eV, or 11% of r²SCAN+rVV10's value. RPBE, without dispersion, has the same sign as r²SCAN+rVV10.", "zero_point_term_to_add_eV": {"r²SCAN+rVV10": 0.15}}], "rate_constants": {"about": "log₁₀ of rates in s⁻¹ over one saddle at one site, by harmonic transition-state theory. Each takes its method's energies, and r²SCAN+rVV10's quantum vibrations of the atoms that the zero-point terms cover, with those under 50 cm⁻¹ raised to that. The spread is that of the methods with dispersion. It isn't the whole error, since tunnelling, other paths, anharmonic motion and the other atoms' entropy are left out. None is given where a barrier is too low for the theory, or from a molecule that the method binds by under 3kT. They haven't been checked against measurements, and aren't rates of growth or etching.", "tables": [{"of": "From the gas over the saddle. It's for a free site and an ideal gas at 1 Torr, and holds while adsorbed molecules mostly desorb again. None is given where they would mostly fill the site.", "rates": [{"celsius": 1100, "log10_per_second": {"r²SCAN+rVV10": 4.0, "HSE06-D3(BJ)": 4.5, "rev-vdW-DF2": 3.7, "RPBE": 1.9, "ωB97M-V": 3.2}, "spread_in_decades": 1.3}, {"celsius": 1350, "log10_per_second": {"r²SCAN+rVV10": 3.9, "HSE06-D3(BJ)": 4.3, "rev-vdW-DF2": 3.7, "RPBE": 2.1, "ωB97M-V": 3.3}, "spread_in_decades": 1.0}, {"celsius": 1600, "log10_per_second": {"r²SCAN+rVV10": 3.9, "HSE06-D3(BJ)": 4.2, "rev-vdW-DF2": 3.7, "RPBE": 2.3, "ωB97M-V": 3.3}, "spread_in_decades": 0.9}]}, {"of": "From the path's start over the saddle. The molecule can desorb instead, so this doesn't rank gases by how readily they react.", "rates": [{"celsius": 1100, "log10_per_second": {"r²SCAN+rVV10": 10.2, "HSE06-D3(BJ)": 10.2, "rev-vdW-DF2": 10.4, "RPBE": 10.4, "ωB97M-V": 9.5}, "spread_in_decades": 0.9}, {"celsius": 1350, "log10_per_second": {"r²SCAN+rVV10": 10.6, "HSE06-D3(BJ)": 10.5, "rev-vdW-DF2": 10.8, "RPBE": null, "ωB97M-V": 10.0}, "spread_in_decades": 0.8}, {"celsius": 1600, "log10_per_second": {"r²SCAN+rVV10": 10.8, "HSE06-D3(BJ)": 10.8, "rev-vdW-DF2": 11.0, "RPBE": null, "ωB97M-V": 10.4}, "spread_in_decades": 0.6}]}, {"of": "Backwards from the path's end over the saddle.", "rates": [{"celsius": 1100, "log10_per_second": {"r²SCAN+rVV10": 3.7, "HSE06-D3(BJ)": 3.6, "rev-vdW-DF2": 4.1, "RPBE": 4.1, "ωB97M-V": 2.7}, "spread_in_decades": 1.4}, {"celsius": 1350, "log10_per_second": {"r²SCAN+rVV10": 5.3, "HSE06-D3(BJ)": 5.1, "rev-vdW-DF2": 5.6, "RPBE": 5.6, "ωB97M-V": 4.4}, "spread_in_decades": 1.2}, {"celsius": 1600, "log10_per_second": {"r²SCAN+rVV10": 6.4, "HSE06-D3(BJ)": 6.3, "rev-vdW-DF2": 6.6, "RPBE": 6.7, "ωB97M-V": 5.7}, "spread_in_decades": 0.9}]}]}, "states": {"about": "All of these are r²SCAN+rVV10's, unless a key names another method. An atom's number is its place in the cell, and a bonded neighbour is any atom within about 1.3 times the sum of the covalent radii, which at a saddle can be a mere contact. Energies count from the surface before the step, with any arriving gas far away. An imaginary wavenumber is from DFT's curvature along a direction that the optimiser's model gave, so its size is a lower limit. Stiff vibrations are the harmonic ones above 1300 cm⁻¹, of the atoms around the reacting bonds alone. Bader's charges are left out where their basins were doubtful, and on a slab with covalent bonds between like atoms, where their signs can mislead. Löwdin's are on another scale, and are too positive by the electrons that their orbitals miss, as their mean shows. A slab's gap and edges are those of the whole thin slab at its k-points, surface states and underside included, so they aren't the material's own. Those points omit Γ, so they can overstate even the slab's gap, and serve only to compare states. Where a molecule has no bound empty level, its LUMO is a state of its box. The dipole is the whole cell's, and is positive where its positive end is on top.", "in_order": [{"state": "the surface before the step", "is": "a minimum", "stiff_vibrations_per_cm": [2165, 3042], "bonded_neighbours_Å": {"Si15": "C30 1.73, C31 1.83, C27 1.84", "C30": "Si15 1.73, Si14 1.83, Si46 1.84"}, "loewdin_charges_e": {"Si15": 1.16, "C30": -1.04, "mean of all atoms": 0.04}, "gap_eV": {"r²SCAN+rVV10": 2.05, "HSE06-D3(BJ)": 2.69}, "band_edges_from_the_vacuum_eV": {"r²SCAN+rVV10": {"highest_filled": -5.47, "lowest_empty": -3.43}, "HSE06-D3(BJ)": {"highest_filled": -5.84, "lowest_empty": -3.14}}, "dipole_e_Å": -2.35}, {"state": "the arriving gas", "is": "a molecule of PH₃", "lengths_Å": {"P223–H224": 1.42}, "stiff_vibrations_per_cm": [2395, 2403, 2405], "bonded_neighbours_Å": {"P223": "H224 1.42, H225 1.42, H226 1.42", "H224": "P223 1.42"}, "loewdin_charges_e": {"P223": 0.06, "H224": 0.04, "mean of all atoms": 0.05}, "homo_lumo_gap_eV": {"r²SCAN+rVV10": 6.77, "HSE06-D3(BJ)": 6.92}}, {"state": "the path's start", "is": "a minimum", "energy_eV": -1.09, "lengths_Å": {"P223–Si15": 2.4, "H224–C30": 3.35, "P223–H224": 1.4}, "stiff_vibrations_per_cm": [2073, 2463, 2484, 2505, 3019], "bonded_neighbours_Å": {"Si15": "C30 1.76, C31 1.86, C27 1.88, P223 2.40", "C30": "Si15 1.76, Si14 1.81, Si46 1.82", "P223": "H224 1.40, H225 1.41, H226 1.41, Si15 2.40", "H224": "P223 1.40"}, "loewdin_charges_e": {"Si15": 1.01, "C30": -1.09, "P223": 0.39, "H224": 0.09, "mean of all atoms": 0.04}, "gap_eV": {"r²SCAN+rVV10": 2.59, "HSE06-D3(BJ)": 3.2}, "dipole_e_Å": -1.64}, {"state": "the saddle", "is": "a saddle", "energy_eV": -0.41, "lengths_Å": {"P223–Si15": 2.31, "H224–C30": 1.81, "P223–H224": 1.57}, "angles_deg": {"H224–P223–Si15": 69, "P223–H224–C30": 118}, "imaginary_wavenumber_per_cm": 1050, "stiff_vibrations_per_cm": [1567, 2103, 2435, 2473, 3012], "bonded_neighbours_Å": {"Si15": "C30 1.81, C27 1.86, C31 1.86, P223 2.31", "C30": "Si15 1.81, Si14 1.83, Si46 1.84", "P223": "H225 1.41, H226 1.41, H224 1.57, Si15 2.31", "H224": "P223 1.57"}, "loewdin_charges_e": {"Si15": 1.0, "C30": -1.06, "P223": 0.21, "H224": 0.14, "mean of all atoms": 0.04}, "gap_eV": {"r²SCAN+rVV10": 2.95, "HSE06-D3(BJ)": 3.51}, "dipole_e_Å": -1.91}, {"state": "the path's end", "is": "a minimum", "energy_eV": -3.18, "lengths_Å": {"P223–Si15": 2.27, "H224–C30": 1.1, "P223–H224": 3.3}, "stiff_vibrations_per_cm": [2181, 2407, 2414, 3012, 3013], "bonded_neighbours_Å": {"Si15": "C30 1.88, C31 1.88, C27 1.90, P223 2.27", "C30": "H224 1.10, Si14 1.87, Si15 1.88, Si46 1.88", "P223": "H226 1.42, H225 1.42, Si15 2.27", "H224": "C30 1.10"}, "loewdin_charges_e": {"Si15": 0.96, "C30": -0.94, "P223": -0.06, "H224": 0.21, "mean of all atoms": 0.04}, "gap_eV": {"r²SCAN+rVV10": 3.36, "HSE06-D3(BJ)": 3.98}, "dipole_e_Å": -2.43}]}, "structures": {"about": "Positions in Å of the reacting groups and the atoms that hold them, with the vacuum along +z. The slab is periodic in its plane, so two bonded atoms may be printed a cell apart. The minima and saddles are r²SCAN+rVV10's.", "the path's start": "Si14 3.13 8.81 12.71; Si15 6.08 8.82 12.57; C27 6.16 6.99 12.13; C30 4.60 9.67 12.11; C31 7.69 9.64 12.12; Si46 4.61 9.76 10.29; P223 6.04 8.92 14.97; H224 5.09 9.85 15.42; H225 5.76 7.79 15.76; H226 7.22 9.38 15.57", "the saddle": "Si14 3.11 8.80 12.71; Si15 6.11 8.78 12.61; C27 6.16 6.98 12.14; C30 4.61 9.66 12.11; C31 7.69 9.63 12.11; Si46 4.60 9.77 10.28; P223 5.81 9.57 14.76; H224 4.94 10.40 13.74; H225 5.22 8.87 15.82; H226 6.93 10.17 15.36", "the path's end": "Si14 3.07 8.77 12.74; Si15 6.15 8.79 12.77; C27 6.15 7.00 12.14; C30 4.61 9.64 12.12; C31 7.69 9.64 12.12; Si46 4.61 9.74 10.24; P223 6.14 9.11 15.02; H224 4.60 10.65 12.54; H225 5.15 8.13 15.31; H226 7.22 8.24 15.30"}, "run_times": ["relaxations with the learned potential PET-MAD and D3(BJ) (222 atoms): 56 s on 8 vCPUs (AMD EPYC).", "search for the step's paths with the learned potential PET-MAD and D3(BJ) (226 atoms): 3,767 s on 16 vCPUs (Intel Xeon).", "r²SCAN+rVV10 relaxation in our DFT code, with the learned potential PET-MAD choosing the steps, 3 runs (222 to 226 atoms): 82 to 194 s each on 16 vCPUs (AMD EPYC, Intel Xeon).", "r²SCAN+rVV10 single point in our DFT code, with a search for lower electronic states, 6 runs (222 to 226 atoms): 154 to 599 s each on 16 vCPUs (AMD EPYC, Intel Xeon).", "r²SCAN+rVV10 relaxation of a molecule in our DFT code, with the learned potential PET-MAD choosing the steps, 2 runs (4 atoms): 12 to 22 s each on 8 vCPUs (AMD EPYC).", "r²SCAN+rVV10 single point of a molecule in our DFT code, with a search for lower electronic states (4 atoms): 16 s on 8 vCPUs (AMD EPYC).", "r²SCAN+rVV10 search for saddles and their ends in our DFT code, with the learned potential PET-MAD choosing the steps (226 atoms): 3,249 s on 16 vCPUs (Intel Xeon).", "rev-vdW-DF2 single point of a molecule in our DFT code, with a search for lower electronic states (4 atoms): 9 s on 8 vCPUs (AMD EPYC).", "RPBE single point of a molecule in our DFT code, with a search for lower electronic states (4 atoms): 6 s on 8 vCPUs (AMD EPYC).", "HSE06-D3(BJ) single point of a molecule in our DFT code, with a search for lower electronic states (4 atoms): 10 s on 8 vCPUs (AMD EPYC).", "ωB97M-V single point of a molecule in our DFT code, with a search for lower electronic states (4 atoms): 29 s on 8 vCPUs (AMD EPYC).", "rev-vdW-DF2 single point in our DFT code, with a search for lower electronic states (222 atoms): 130 s on 16 vCPUs (AMD EPYC).", "RPBE single point in our DFT code, with a search for lower electronic states (222 atoms): 99 s on 16 vCPUs (AMD EPYC).", "HSE06-D3(BJ) single point in our DFT code, with a search for lower electronic states (222 atoms): 28 s on one H200.", "ωB97M-V single point in our DFT code, with a search for lower electronic states (222 atoms): 86 s on one H200.", "rev-vdW-DF2 single points on 3 structures in our DFT code, with a search for lower electronic states (226 atoms): 419 s on 16 vCPUs (Intel Xeon).", "RPBE single points on 3 structures in our DFT code, with a search for lower electronic states (226 atoms): 308 s on 16 vCPUs (Intel Xeon).", "HSE06-D3(BJ) single points on 3 structures in our DFT code, with a search for lower electronic states (226 atoms): 5,341 s on 16 vCPUs (AMD EPYC 9755).", "a run of our DFT code that needed more memory (226 atoms): 1,800 s on 16 vCPUs (AMD EPYC).", "ωB97M-V single points on 3 structures in our DFT code, with a search for lower electronic states (226 atoms): 4,741 s on 32 vCPUs (AMD EPYC).", "r²SCAN+rVV10 force constants by finite differences in our DFT code, 4 runs (222 to 226 atoms): 1,084 to 3,078 s each on 16 vCPUs (AMD EPYC, AMD EPYC 9755, Intel Xeon).", "r²SCAN+rVV10 force constants by finite differences in our DFT code (4 atoms): 36 s on 8 vCPUs (AMD EPYC)."]}